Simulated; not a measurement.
{"series": "Capture at the (+2/+1) level of v_Ga in β-Ga₂O₃, alone and with a neighbouring defect", "what_changes": "the neighbour", "about": "These values are gathered from the members' own records, and the series may have further members that aren't given here. A pair of members is compared in the methods that have both. The methods disagree on it if two put it in opposite orders, each by more than any stated margin, and it's otherwise too close to tell if one is within that margin. Signs are counted likewise. A percentage is null where the mean size is within the margin. Agreement between methods doesn't show that they're right.", "quantities": [{"quantity": "the level above the valence band, in eV", "methods_and_checks": ["DFT, in supercells of 120 to 224 sites, with the screened hybrid HSE06, r²SCAN with 1/ε∞ of exact exchange (DD-r²SCAN), the middle-range hybrid HISS and plain r²SCAN. Each has its own band edges and its own curves, along the line between the two charges' minima. A small v is a vacancy. HSE06's levels passed their lab check, missing 55 measured ones, mostly in Si, Ge and GaN, by 0.13 eV on average (10% of the gap), while HISS's and r²SCAN's failed it. HSE06's differences within a host missed by 0.14 eV, nearly their own mean size, its only three in oxides were about 0.4 eV too shallow, and no gate oxide or silicon nitride was checked."], "members": [{"member": "v_Ga", "note": "It lies on site 1 of Ga's 2 kinds (4 O at a mean 1.84 Å in the crystal). Its own record has further notes. It's outside the gap in r²SCAN. The search for starts, in HSE06 or r²SCAN, met a state well under its own lowest v_Ga(+2), at this charge or another, in which the host had rearranged further or another defect had formed. That state wasn't taken as a start."}, {"member": "v_Ga–H_i", "note": "It lies on site 1 of Ga's 2 kinds (4 O at a mean 1.84 Å in the crystal). Its own record has further notes.", "DD-r²SCAN": 1.81, "HISS": 1.65}, {"member": "Mg_Ga–v_Ga", "note": "It lies on site 1 of Ga's 2 kinds (4 O at a mean 1.84 Å in the crystal) and site 1 of Ga's 2 kinds (4 O at a mean 1.84 Å in the crystal). Its own record has further notes. It's outside the gap in r²SCAN. The search for starts, in HSE06 or r²SCAN, met a state well under its own lowest Mg_Ga–v_Ga(+2), at this charge or another, in which the host had rearranged further or another defect had formed. That state wasn't taken as a start. The search for starts, in HSE06 or r²SCAN, met a state well under its own lowest Mg_Ga–v_Ga(+1), at this charge or another, in which the host had rearranged further or another defect had formed. That state wasn't taken as a start.", "HSE06": 0.62, "DD-r²SCAN": 1.39, "HISS": 1.21, "r²SCAN": -0.13}, {"member": "Si_Ga–v_Ga", "note": "It lies on site 1 of Ga's 2 kinds (4 O at a mean 1.84 Å in the crystal) and site 1 of Ga's 2 kinds (4 O at a mean 1.84 Å in the crystal). Its own record has further notes. The search for starts, in HSE06 or r²SCAN, met a state well under its own lowest Si_Ga–v_Ga(+2), at this charge or another, in which the host had rearranged further or another defect had formed. That state wasn't taken as a start.", "HSE06": 0.45, "DD-r²SCAN": 1.21}, {"member": "Zn_Ga–v_Ga", "note": "It lies on site 1 of Ga's 2 kinds (4 O at a mean 1.84 Å in the crystal) and site 1 of Ga's 2 kinds (4 O at a mean 1.84 Å in the crystal). Its own record has further notes. It's outside the gap in r²SCAN. The search for starts, in HSE06 or r²SCAN, met a state well under its own lowest Zn_Ga–v_Ga(+2), at this charge or another, in which the host had rearranged further or another defect had formed. That state wasn't taken as a start. The search for starts, in HSE06 or r²SCAN, met a state well under its own lowest Zn_Ga–v_Ga(+1), at this charge or another, in which the host had rearranged further or another defect had formed. That state wasn't taken as a start.", "HSE06": 0.63, "HISS": 1.23}, {"member": "Zr_Ga–v_Ga", "note": "It lies on site 1 of Ga's 2 kinds (4 O at a mean 1.84 Å in the crystal) and site 1 of Ga's 2 kinds (4 O at a mean 1.84 Å in the crystal). +1 is never the stable charge. Its own record has further notes. Its +2 is a form that was reached from a neighbouring charge, 0.45 eV (11% of the gap) under the search's, and other members may have such a form uncounted. The search for starts, in HSE06 or r²SCAN, met a state well under its own lowest Zr_Ga–v_Ga(+2), at this charge or another, in which the host had rearranged further or another defect had formed. That state wasn't taken as a start.", "HSE06": 1.22, "DD-r²SCAN": 1.96, "HISS": 1.8, "r²SCAN": 0.33}, {"member": "Sn_Ga–v_Ga", "note": "It lies on site 1 of Ga's 2 kinds (4 O at a mean 1.84 Å in the crystal) and site 2 of Ga's 2 kinds (6 O at a mean 2.00 Å in the crystal). +1 is never the stable charge. Its own record has further notes.", "HSE06": 1.42, "DD-r²SCAN": 2.26, "HISS": 2.08, "r²SCAN": 0.62}, {"member": "Hf_Ga–v_Ga", "note": "It lies on site 1 of Ga's 2 kinds (4 O at a mean 1.84 Å in the crystal) and site 1 of Ga's 2 kinds (4 O at a mean 1.84 Å in the crystal). +1 is never the stable charge. Its own record has further notes. Its +2 is a form that was reached from a neighbouring charge, 0.39 eV (9% of the gap) under its start, and other members may have such a form uncounted.", "HSE06": 1.24, "DD-r²SCAN": 1.98, "HISS": 1.82}]}, {"quantity": "the mean of the two charges' relaxation energies, in eV"}, {"quantity": "the classical barrier to capturing an electron, in eV, where the level is in the gap and the curves give one under 2.5", "methods_and_checks": ["DFT, in supercells of 120 to 224 sites, with the screened hybrid HSE06, r²SCAN with 1/ε∞ of exact exchange (DD-r²SCAN), the middle-range hybrid HISS and plain r²SCAN. Each has its own band edges and its own curves, along the line between the two charges' minima. A small v is a vacancy. These missed their lab check: half of 16 in HSE06 were 0.12 to 2.3 eV where the measured activation energy is under 0.09, so a high one doesn't show that the real capture is slow."], "members": [{"member": "v_Ga", "note": "It lies on site 1 of Ga's 2 kinds (4 O at a mean 1.84 Å in the crystal). Its own record has further notes. HSE06's, DD-r²SCAN's and HISS's rest on an extended curve."}, {"member": "v_Ga–H_i", "note": "It lies on site 1 of Ga's 2 kinds (4 O at a mean 1.84 Å in the crystal). Its own record has further notes. HSE06's, DD-r²SCAN's and r²SCAN's rest on an extended curve.", "r²SCAN": 0.07}, {"member": "Mg_Ga–v_Ga", "note": "It lies on site 1 of Ga's 2 kinds (4 O at a mean 1.84 Å in the crystal) and site 1 of Ga's 2 kinds (4 O at a mean 1.84 Å in the crystal). Its own record has further notes. HSE06's, DD-r²SCAN's and HISS's rest on an extended curve."}, {"member": "Si_Ga–v_Ga", "note": "It lies on site 1 of Ga's 2 kinds (4 O at a mean 1.84 Å in the crystal) and site 1 of Ga's 2 kinds (4 O at a mean 1.84 Å in the crystal). Its own record has further notes. HSE06's, DD-r²SCAN's and HISS's rest on an extended curve."}, {"member": "Zn_Ga–v_Ga", "note": "It lies on site 1 of Ga's 2 kinds (4 O at a mean 1.84 Å in the crystal) and site 1 of Ga's 2 kinds (4 O at a mean 1.84 Å in the crystal). Its own record has further notes. HSE06's, DD-r²SCAN's and HISS's rest on an extended curve."}, {"member": "Zr_Ga–v_Ga", "note": "It lies on site 1 of Ga's 2 kinds (4 O at a mean 1.84 Å in the crystal) and site 1 of Ga's 2 kinds (4 O at a mean 1.84 Å in the crystal). +1 is never the stable charge. Its own record has further notes. Its +2 is a form that was reached from a neighbouring charge, 0.45 eV (11% of the gap) under the search's, and other members may have such a form uncounted. HSE06's, DD-r²SCAN's and r²SCAN's rest on an extended curve.", "HSE06": 0.04}, {"member": "Sn_Ga–v_Ga", "note": "It lies on site 1 of Ga's 2 kinds (4 O at a mean 1.84 Å in the crystal) and site 2 of Ga's 2 kinds (6 O at a mean 2.00 Å in the crystal). +1 is never the stable charge. Its own record has further notes. HSE06's, DD-r²SCAN's and r²SCAN's rest on an extended curve."}, {"member": "Hf_Ga–v_Ga", "note": "It lies on site 1 of Ga's 2 kinds (4 O at a mean 1.84 Å in the crystal) and site 1 of Ga's 2 kinds (4 O at a mean 1.84 Å in the crystal). +1 is never the stable charge. Its own record has further notes. Its +2 is a form that was reached from a neighbouring charge, 0.39 eV (9% of the gap) under its start, and other members may have such a form uncounted. HSE06's, DD-r²SCAN's and r²SCAN's rest on an extended curve.", "HSE06": 0.03, "r²SCAN": 0.04}]}, {"quantity": "the classical barrier to capturing a hole, in eV, where the level is in the gap and the curves give one under 2.5", "methods_and_checks": ["DFT, in supercells of 120 to 224 sites, with the screened hybrid HSE06, r²SCAN with 1/ε∞ of exact exchange (DD-r²SCAN), the middle-range hybrid HISS and plain r²SCAN. Each has its own band edges and its own curves, along the line between the two charges' minima. A small v is a vacancy. These missed their lab check: half of 16 in HSE06 were 0.12 to 2.3 eV where the measured activation energy is under 0.09, so a high one doesn't show that the real capture is slow."], "members": [{"member": "v_Ga", "note": "It lies on site 1 of Ga's 2 kinds (4 O at a mean 1.84 Å in the crystal). Its own record has further notes."}, {"member": "v_Ga–H_i", "note": "It lies on site 1 of Ga's 2 kinds (4 O at a mean 1.84 Å in the crystal). Its own record has further notes. HSE06's, DD-r²SCAN's, HISS's and r²SCAN's rest on an extended curve.", "HSE06": 0.08, "DD-r²SCAN": 0.0, "HISS": 0.03}, {"member": "Mg_Ga–v_Ga", "note": "It lies on site 1 of Ga's 2 kinds (4 O at a mean 1.84 Å in the crystal) and site 1 of Ga's 2 kinds (4 O at a mean 1.84 Å in the crystal). Its own record has further notes. HSE06's rests on an extended curve.", "HSE06": 0.08, "DD-r²SCAN": 0.0}, {"member": "Si_Ga–v_Ga", "note": "It lies on site 1 of Ga's 2 kinds (4 O at a mean 1.84 Å in the crystal) and site 1 of Ga's 2 kinds (4 O at a mean 1.84 Å in the crystal). Its own record has further notes. HSE06's, DD-r²SCAN's and HISS's rest on an extended curve.", "DD-r²SCAN": 0.0, "HISS": 0.04}, {"member": "Zn_Ga–v_Ga", "note": "It lies on site 1 of Ga's 2 kinds (4 O at a mean 1.84 Å in the crystal) and site 1 of Ga's 2 kinds (4 O at a mean 1.84 Å in the crystal). Its own record has further notes.", "HSE06": 0.08, "DD-r²SCAN": 0.0}, {"member": "Zr_Ga–v_Ga", "note": "It lies on site 1 of Ga's 2 kinds (4 O at a mean 1.84 Å in the crystal) and site 1 of Ga's 2 kinds (4 O at a mean 1.84 Å in the crystal). +1 is never the stable charge. Its own record has further notes. Its +2 is a form that was reached from a neighbouring charge, 0.45 eV (11% of the gap) under the search's, and other members may have such a form uncounted. HSE06's, DD-r²SCAN's, HISS's and r²SCAN's rest on an extended curve.", "HSE06": 0.04, "DD-r²SCAN": 0.0}, {"member": "Sn_Ga–v_Ga", "note": "It lies on site 1 of Ga's 2 kinds (4 O at a mean 1.84 Å in the crystal) and site 2 of Ga's 2 kinds (6 O at a mean 2.00 Å in the crystal). +1 is never the stable charge. Its own record has further notes. r²SCAN's rests on an extended curve.", "HSE06": 0.02, "r²SCAN": 0.03}, {"member": "Hf_Ga–v_Ga", "note": "It lies on site 1 of Ga's 2 kinds (4 O at a mean 1.84 Å in the crystal) and site 1 of Ga's 2 kinds (4 O at a mean 1.84 Å in the crystal). +1 is never the stable charge. Its own record has further notes. Its +2 is a form that was reached from a neighbouring charge, 0.39 eV (9% of the gap) under its start, and other members may have such a form uncounted. HSE06's, DD-r²SCAN's and HISS's rest on an extended curve.", "HSE06": 0.04, "DD-r²SCAN": 0.0}]}]}